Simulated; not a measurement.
{"formula": "IrBiAs", "space_group": "P2_1/c", "property": "spin–orbit splittings at the band edges", "method": {"name": "r²SCAN with spin–orbit coupling", "program": "dft", "known_error": "In our tests on 11 semiconductors with no atom heavier than tellurium, r²SCAN's split-off energies were typically 5% under the measured ones (in Carrier and Wei, arXiv:cond-mat/0403409), while its gaps are usually too narrow, and its spin splittings have had only one test against measurement (Sakano et al., arXiv:1205.3005)."}, "notes": ["The bands, and so the gap, were made self-consistent with spin–orbit coupling, with no atom moved.", "The crystal has an inversion, which with time reversal keeps every level twofold, so no band's spins are split.", "Coordinates of k are in the reciprocal axes of the conventional cell.", "The remaining notes are on the crystal's structure and ground state.", "Without spin–orbit coupling, the gap in r²SCAN of a compound of Pb, Bi or Po can be far wider than the real one, as it is in PbTe and Bi₂Te₃."], "values": {"r²SCAN_gap_without_the_coupling_eV": 0.19, "r²SCAN_gap_with_the_coupling_eV": 0.16, "valence_top_at": "near k = (0.6, 0, −0.28)", "conduction_bottom_at": "zone-boundary point k = (0.5, 0.5, −0.5)", "valence_spin_splitting_meV": 0, "valence_spin_splitting_coefficient_α_eV_Å": 0, "conduction_spin_splitting_meV": 0, "conduction_spin_splitting_coefficient_α_eV_Å": 0}, "structure": {"cell": {"a": 6.546, "b": 6.465, "c": 6.573, "beta": 113.89}, "sites": [["Ir", "4e", 0.2051, 0.0162, 0.2018], ["Bi", "4e", 0.3464, 0.6293, 0.1345], ["As", "4e", 0.1484, 0.139, 0.8288]], "relaxed_in": "r²SCAN", "starting_structure": "a calculated one from the Alexandria database"}, "ground_state": {"method": "r²SCAN", "program": "dft", "energy_above_hull_meV_per_atom": 0, "magnetic_order": "none"}, "notes_on_the_results": {"notes": ["Without the coupling, neither edge is a threefold level that lies clear of the other bands, so no split-off energy is given."]}, "run_times": {"this_property": ["r²SCAN+SOC single point with band energies (12 atoms, 64 k-points, with a search for the band edges over many further k-points): 26 s on 16 vCPUs (AMD EPYC)."]}}